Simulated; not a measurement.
{"material": "amorphous SiO₂/largely crystalline HfO₂ with an oxide layer of 75% W and 25% Rb", "family": "dipole layers between amorphous silica and largely crystalline hafnia", "design": {"dopant": "W", "codopant": "Rb", "share": 25}, "added_cations_1e14_per_cm2": {"Rb": 1.81, "W": 5.44}, "method": "Learned potentials made this structure. NEP89 quenched the two films, and PET-MAD relaxed them, and then, with every mass set to 25 u, melted the middle of the stack at 5000 K, held it at 3200 K for 4.5 ps, cooled it to 1400 K in 9 ps and then to 100 K, and relaxed it. r²SCAN at 500 eV (PAW, Γ point, dipole correction) then relaxed it for up to 12 steps, towards 0.12 eV/Å. Atoms tagged 0 stayed where the potentials put them, and those tagged 2 moved as one body. The undoped stacks' and crystalline oxides' values were calculated beforehand in the DFT code, with the same PAW files. A threshold shift is the vacuum step of a blank, which is the same stack with a layer of HfO₂, less this stack's.", "check_against_measurements": "This method missed its check: for six elements, differences between mean shifts were 0.32 V off, where 0.25 was allowed and predicting no change gives 0.44. That supports a large change's direction, and not its size. The other quantities are unchecked. No measured shift was compared for Rb. No measured shift was compared for W.", "limits": "There is no silicon channel, gate metal or fixed charge, and the layer was put at the interface by hand. The potentials have no explicit long-range electrostatics. PET-MAD's energies favour large dipoles more than r²SCAN's do, so it probably exaggerates differences between layers. The slab's free faces can set its gap. The melt's height is fixed by an assumed volume for each oxide, which the added thickness mostly repeats.", "note": "This is one small glass. Its step scatters from glass to glass by 0.6 to 1.2 V, depending on the layer, so only the mean of many is a prediction. A state's shares are as the DFT code divides it among the atoms, and another division would give other shares.", "zero_of_the_shifts": "The blank only adds HfO₂ to HfO₂, which should shift nothing, yet its vacuum step lies 0.26 ± 0.05 V from that of the stack with no layer, for an unknown cause. So the zero of these shifts is unsure by about that much, and those from the blank were mostly more negative than the measured ones.", "threshold_shift_of_all_cells_V": {"mean": -0.943, "standard_error": 0.091, "cells": 125, "mean_from_the_stack_with_no_layer": -0.665}, "r2SCAN": {"vacuum_step_hafnia_less_silica_eV": -0.329, "slab_gap_eV": 2.718, "highest_filled_state_shares": {"O": 0.95, "Si": 0.0, "Hf": 0.04, "W": 0.0, "Rb": 0.0}, "lowest_empty_state_shares": {"O": 0.39, "Si": 0.0, "Hf": 0.02, "W": 0.59, "Rb": 0.0}, "threshold_shift_V": -1.361, "largest_force_left_eV_per_angstrom": 0.109, "dopants": {"Rb": {"effective_coordination_number": 6.33, "oxygen_bond_angstrom": 2.918, "share_of_its_oxygens_on_Si": 0.25, "share_of_its_oxygens_on_Hf": 0.25}, "W": {"effective_coordination_number": 4.46, "oxygen_bond_angstrom": 1.832, "share_of_its_oxygens_on_Si": 0.09, "share_of_its_oxygens_on_Hf": 0.39}}, "Si_O_Si_bridges": 47, "oxygens_on_one_Si": 2, "O_O_bonds": 0}, "structure_from_the_learned_potentials": {"cell_angstrom": [10.5, 10.5, 30.0], "elements": "O O O O O O O O O Si O O Si Si O Si Si Si O O O O O O O Si O O O O O Si O O O O O O O O O O Si Si Si O Si O O O Si O O O Si Si O O Si Si Si O Si O Si Si O O Si O Si Si O Hf O O O O O O O Hf Hf O O O Hf Hf O Hf O O O Hf Hf O Hf O O O Hf O O O O O O Hf O O O O Hf O O Hf O Hf Hf O O O O Hf O Hf O O O O O Hf O Hf Hf O Hf Hf O Hf O Hf O O O O O O O O O O W O O W W Rb Rb O O O W W O O W O O O O", "tags": "100100010010101110101101110110001101111000110010000000101110111110110000222121121221112121122211111112121211212221111122122112111222221221222122111111111111111111111111111", "positions_angstrom": [[2.364, 2.47, 10.107], [7.977, 2.748, 6.667], [0.426, 9.484, 7.249], [1.142, 9.999, 14.259], [2.584, 2.646, 5.54], [4.185, 0.449, 6.001], [9.515, 9.741, 5.063], [1.555, 5.621, 9.658], [2.039, 4.202, 7.566], [7.746, 1.691, 7.863], [0.412, 9.863, 11.758], [6.371, 1.012, 7.406], [3.214, 1.825, 8.886], [0.568, 9.525, 5.623], [5.716, 4.563, 13.028], [5.083, 4.349, 8.977], [1.379, 5.651, 11.27], [9.56, 9.828, 8.037], [6.222, 10.322, 10.242], [1.297, 8.131, 5.126], [8.507, 6.215, 9.889], [4.4, 2.923, 8.466], [8.597, 4.931, 5.426], [8.859, 8.248, 11.663], [7.5, 2.052, 9.437], [2.427, 2.696, 11.719], [0.085, 3.268, 6.038], [7.574, 6.168, 12.276], [4.897, 7.11, 12.339], [8.351, 9.051, 7.282], [9.152, 0.88, 7.867], [5.559, 10.349, 6.659], [3.935, 2.758, 12.342], [10.344, 6.036, 11.71], [2.138, 6.81, 7.301], [3.897, 0.507, 9.512], [9.691, 9.404, 9.556], [6.384, 2.164, 11.754], [1.721, 4.17, 11.921], [9.245, 4.48, 8.009], [2.243, 1.184, 7.692], [7.773, 6.522, 7.377], [8.855, 6.653, 11.399], [3.625, 7.943, 11.702], [9.147, 3.828, 6.501], [1.614, 5.299, 5.243], [5.345, 3.431, 11.919], [8.038, 7.598, 5.04], [1.598, 0.23, 5.29], [6.657, 4.666, 8.636], [1.607, 3.85, 6.048], [4.051, 5.562, 8.559], [10.165, 6.702, 6.406], [6.602, 9.758, 5.519], [7.12, 1.107, 10.717], [1.216, 6.734, 5.966], [1.873, 1.359, 12.487], [2.962, 9.28, 12.455], [4.898, 9.745, 9.46], [2.69, 1.112, 6.123], [6.09, 6.162, 12.964], [2.417, 6.84, 11.71], [9.45, 9.651, 11.127], [4.204, 8.508, 10.274], [1.635, 10.25, 12.728], [8.066, 5.465, 8.557], [5.092, 4.284, 10.588], [8.46, 0.427, 11.362], [8.619, 6.443, 6.004], [5.19, 9.317, 7.891], [2.451, 5.576, 8.314], [8.099, 9.102, 5.67], [5.61, 3.93, 23.143], [4.141, 7.431, 24.53], [2.845, 2.184, 24.905], [4.24, 5.512, 20.783], [5.287, 9.18, 24.956], [8.423, 2.335, 18.937], [10.457, 3.876, 19.791], [8.14, 3.932, 22.953], [4.344, 2.386, 20.509], [6.727, 5.68, 23.433], [1.476, 2.183, 23.43], [1.883, 2.13, 21.244], [9.684, 5.474, 17.813], [1.784, 9.185, 21.348], [1.478, 9.182, 23.428], [0.406, 5.835, 19.596], [0.038, 2.18, 24.957], [3.198, 0.562, 20.782], [4.777, 4.0, 18.244], [2.846, 9.185, 24.902], [2.844, 5.686, 24.904], [4.14, 0.43, 24.533], [8.591, 3.707, 20.828], [4.272, 9.288, 21.01], [2.967, 3.899, 20.866], [8.192, 1.663, 14.862], [10.083, 2.518, 17.03], [1.709, 5.67, 21.295], [5.773, 9.169, 19.667], [2.891, 7.432, 22.945], [4.552, 7.494, 19.2], [5.285, 5.68, 24.955], [9.925, 0.171, 19.286], [8.095, 5.683, 24.909], [7.036, 2.099, 21.253], [6.205, 2.197, 19.268], [0.36, 3.933, 23.143], [6.954, 9.173, 21.336], [0.362, 7.433, 23.142], [0.039, 9.182, 24.956], [9.391, 7.432, 24.535], [6.686, 8.949, 16.26], [9.646, 1.997, 21.151], [5.892, 5.852, 19.569], [9.386, 5.673, 20.992], [0.486, 9.071, 19.816], [4.139, 3.93, 24.533], [8.141, 0.432, 22.951], [9.523, 9.179, 21.262], [8.097, 2.184, 24.91], [8.142, 7.431, 22.951], [10.493, 2.076, 18.99], [6.849, 5.98, 21.326], [6.728, 2.182, 23.435], [1.786, 7.437, 19.365], [6.966, 0.268, 19.367], [2.098, 10.354, 19.133], [2.89, 0.432, 22.947], [5.612, 0.432, 23.143], [9.393, 0.43, 24.534], [0.362, 0.432, 23.139], [1.476, 5.684, 23.429], [3.184, 7.408, 20.778], [5.287, 2.181, 24.96], [6.728, 9.182, 23.433], [8.438, 0.424, 20.833], [5.614, 7.431, 23.142], [9.39, 3.931, 24.537], [8.096, 9.184, 24.908], [8.362, 7.471, 20.891], [2.888, 3.932, 22.949], [0.038, 5.682, 24.958], [9.779, 7.536, 19.362], [6.701, 5.885, 17.506], [6.634, 9.279, 13.548], [0.388, 8.386, 16.663], [1.31, 0.386, 16.693], [8.088, 3.92, 16.066], [3.703, 9.755, 16.519], [6.643, 1.873, 17.178], [8.368, 1.959, 16.551], [2.041, 2.277, 18.397], [7.052, 7.598, 19.342], [3.125, 3.674, 17.602], [8.271, 5.546, 16.757], [5.372, 1.04, 14.588], [4.049, 7.088, 16.291], [2.293, 4.689, 18.945], [3.703, 2.008, 16.675], [8.604, 6.758, 15.491], [3.01, 0.483, 17.515], [10.495, 9.797, 15.786], [2.745, 4.612, 16.209], [9.124, 9.117, 14.642], [7.386, 8.356, 14.804], [4.457, 0.44, 18.883], [9.146, 0.146, 16.726], [6.295, 6.761, 14.46], [6.922, 4.094, 19.618]]}, "structure_after_r2SCAN": {"cell_angstrom": [10.5, 10.5, 30.0], "elements": "O O O O O O O O O Si O O Si Si O Si Si Si O O O O O O O Si O O O O O Si O O O O O O O O O O Si Si Si O Si O O O Si O O O Si Si O O Si Si Si O Si O Si Si O O Si O Si Si O Hf O O O O O O O Hf Hf O O O Hf Hf O Hf O O O Hf Hf O Hf O O O Hf O O O O O O Hf O O O O Hf O O Hf O Hf Hf O O O O Hf O Hf O O O O O Hf O Hf Hf O Hf Hf O Hf O Hf O O O O O O O O O O W O O W W Rb Rb O O O W W O O W O O O O", "tags": "100100010010101110101101110110001101111000110010000000101110111110110000222121121221112121122211111112121211212221111122122112111222221221222122111111111111111111111111111", "positions_angstrom": [[2.414, 2.504, 10.096], [7.977, 2.748, 6.667], [0.426, 9.484, 7.249], [1.32, 10.06, 14.261], [2.584, 2.646, 5.54], [4.185, 0.449, 6.001], [9.515, 9.741, 5.063], [1.57, 5.621, 9.658], [2.039, 4.202, 7.566], [7.746, 1.691, 7.863], [0.45, 9.868, 11.778], [6.371, 1.012, 7.406], [3.235, 1.828, 8.879], [0.568, 9.525, 5.623], [5.771, 4.596, 13.023], [5.083, 4.348, 8.975], [1.428, 5.656, 11.274], [9.56, 9.828, 8.037], [6.253, 10.342, 10.228], [1.297, 8.131, 5.126], [8.55, 6.229, 9.863], [4.415, 2.924, 8.439], [8.597, 4.931, 5.426], [8.917, 8.245, 11.654], [7.512, 2.065, 9.43], [2.48, 2.713, 11.712], [0.085, 3.268, 6.038], [7.628, 6.153, 12.231], [4.959, 7.131, 12.362], [8.351, 9.051, 7.282], [9.152, 0.88, 7.867], [5.559, 10.349, 6.659], [3.982, 2.774, 12.345], [10.391, 6.037, 11.697], [2.138, 6.81, 7.301], [3.917, 0.509, 9.502], [9.722, 9.414, 9.555], [6.431, 2.187, 11.752], [1.769, 4.181, 11.923], [9.245, 4.48, 8.009], [2.243, 1.184, 7.692], [7.773, 6.522, 7.377], [8.908, 6.654, 11.378], [3.688, 7.939, 11.7], [9.147, 3.828, 6.501], [1.614, 5.299, 5.243], [5.386, 3.456, 11.928], [8.038, 7.598, 5.04], [1.598, 0.23, 5.29], [6.657, 4.666, 8.636], [1.607, 3.85, 6.048], [4.051, 5.562, 8.559], [10.165, 6.702, 6.406], [6.602, 9.758, 5.519], [7.154, 1.119, 10.718], [1.216, 6.734, 5.966], [1.918, 1.369, 12.432], [3.016, 9.286, 12.408], [4.926, 9.752, 9.464], [2.69, 1.112, 6.123], [6.173, 6.197, 12.98], [2.485, 6.83, 11.693], [9.496, 9.661, 11.134], [4.272, 8.496, 10.268], [1.707, 10.266, 12.708], [8.066, 5.465, 8.557], [5.101, 4.278, 10.582], [8.497, 0.436, 11.348], [8.619, 6.443, 6.004], [5.19, 9.317, 7.891], [2.451, 5.576, 8.314], [8.099, 9.102, 5.67], [6.057, 4.071, 23.116], [4.587, 7.571, 24.503], [3.292, 2.324, 24.878], [4.667, 5.637, 20.724], [5.734, 9.321, 24.928], [8.786, 2.436, 18.806], [10.801, 4.012, 19.65], [8.587, 4.072, 22.926], [4.758, 2.505, 20.437], [7.174, 5.821, 23.406], [1.923, 2.324, 23.403], [2.319, 2.282, 21.232], [10.041, 5.675, 17.721], [2.213, 9.318, 21.312], [1.924, 9.323, 23.401], [0.806, 5.955, 19.557], [0.485, 2.321, 24.93], [3.587, 0.693, 20.756], [5.174, 4.105, 18.152], [3.292, 9.326, 24.876], [3.291, 5.827, 24.877], [4.587, 0.571, 24.506], [8.997, 3.856, 20.797], [4.689, 9.44, 20.966], [3.4, 4.036, 20.849], [8.51, 1.756, 14.831], [10.428, 2.621, 16.916], [2.134, 5.798, 21.249], [6.189, 9.3, 19.641], [3.337, 7.573, 22.918], [4.961, 7.627, 19.179], [5.732, 5.82, 24.928], [10.289, 0.287, 19.253], [8.542, 5.824, 24.882], [7.476, 2.269, 21.21], [6.604, 2.359, 19.211], [0.807, 4.074, 23.116], [7.382, 9.304, 21.302], [0.808, 7.573, 23.115], [0.486, 9.323, 24.928], [9.838, 7.572, 24.508], [6.92, 9.053, 16.152], [10.061, 2.142, 21.047], [6.317, 5.991, 19.541], [9.826, 5.801, 20.975], [0.879, 9.212, 19.803], [4.586, 4.07, 24.506], [8.587, 0.573, 22.924], [9.947, 9.316, 21.25], [8.543, 2.324, 24.883], [8.589, 7.572, 22.924], [10.845, 2.191, 18.884], [7.288, 6.093, 21.289], [7.174, 2.323, 23.408], [2.198, 7.573, 19.325], [7.319, 0.428, 19.362], [2.455, 10.517, 19.123], [3.337, 0.573, 22.92], [6.059, 0.573, 23.116], [9.84, 0.571, 24.507], [0.808, 0.573, 23.112], [1.922, 5.824, 23.402], [3.588, 7.543, 20.739], [5.734, 2.322, 24.933], [7.175, 9.322, 23.406], [8.838, 0.558, 20.805], [6.061, 7.572, 23.115], [9.837, 4.072, 24.51], [8.543, 9.325, 24.881], [8.786, 7.601, 20.868], [3.334, 4.073, 22.922], [0.484, 5.823, 24.931], [10.192, 7.663, 19.351], [7.086, 6.058, 17.461], [6.875, 9.284, 13.434], [0.56, 8.446, 16.65], [1.573, 0.432, 16.72], [8.4, 4.042, 16.034], [3.975, 9.916, 16.419], [6.951, 1.996, 17.134], [8.689, 2.08, 16.519], [2.392, 2.402, 18.318], [7.468, 7.736, 19.318], [3.507, 3.804, 17.544], [8.623, 5.683, 16.671], [5.708, 1.058, 14.608], [4.325, 7.253, 16.369], [2.7, 4.794, 18.913], [4.005, 2.135, 16.584], [8.874, 6.825, 15.311], [3.343, 0.625, 17.481], [10.724, 9.898, 15.825], [3.114, 4.76, 16.17], [9.325, 9.255, 14.642], [7.634, 8.415, 14.724], [4.792, 0.562, 18.776], [9.38, 0.245, 16.763], [6.459, 6.816, 14.445], [7.362, 4.244, 19.536]]}, "run_times": ["melt and quench of 2 cells with the learned potential PET-MAD, 64 runs (171 atoms): 2,789 to 5,677 s each on 4 vCPUs (AMD EPYC, Intel Xeon).", "r²SCAN relaxation, 128 runs (171 atoms): 146 to 1,477 s each on 16 vCPUs (AMD EPYC, Intel Xeon).", "HSE06 single point, 4 runs (171 atoms): 483 to 1,180 s each on 16 vCPUs (AMD EPYC, Intel Xeon)."]}